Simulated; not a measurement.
{"formula": "ScNi3P2", "space_group": "C2/m", "property": "relaxed structure and formation energy", "method": {"name": "r²SCAN", "program": "dft", "known_error": "On compounds other than oxides and halides in our tests, it missed measured formation enthalpies by 0.06 eV per atom and volumes by 1.6% on average. Its competing phases and elements may have used any of our builds. Put on one zero, their energies agreed within 0.13 meV per atom in nine of ten, but about one magnetic run in fifty ended in another state."}, "notes": ["A learned potential took the relaxation's first steps, and DFT finished it. No distortion of lower symmetry was looked for, except any that an order of spins or orbitals brings, so the crystal may be unstable against one.", "The hull is built from a list of measured and predicted phases of these elements, in the same method. Most of those were relaxed by a learned potential and then loosely by DFT, which in a few left the potential's cell as it was.", "In our tests the cohesive energies of 22 transition metals missed by 0.4 eV per atom on average, and a compound carries its elements' errors in proportion.", "The states at the Fermi level are averaged over about 0.1 eV.", "A label such as Sc1 counts that element's sites, in the structure's order.", "The formation energy is relative to hcp Sc (ferromagnetic in r²SCAN, unlike the real metal; the moments lower that metal by about 40 meV per Sc atom), ferromagnetic fcc Ni and black P (measured enthalpies usually start from red P or else from white P, which lies higher).", "Our list of phases has no other structure of this formula, so none was compared."], "structure": {"cell": {"a": 14.643, "b": 3.593, "c": 8.923, "beta": 106.83}, "sites": [["Sc", "2a", 0, 0, 0], ["Sc", "4i", 0.1531, 0, 0.699], ["Ni", "2d", 0, 0.5, 0.5], ["Ni", "4i", 0.0426, 0, 0.3339], ["Ni", "4i", 0.2192, 0, 0.3915], ["Ni", "4i", 0.3219, 0, 0.0327], ["Ni", "4i", 0.3757, 0, 0.7962], ["P", "4i", 0.2, 0, 0.1344], ["P", "4i", 0.3614, 0, 0.5437], ["P", "4i", 0.4629, 0, 0.2126]], "relaxed_in": "r²SCAN", "before_relaxation": {"source": "a calculated one from the Alexandria database", "space_group": "C2/m", "cell": {"a": 14.768, "b": 3.62, "c": 8.982, "beta": 106.86}, "sites": [["Sc", "2a", 0, 0, 0], ["Sc", "4i", 0.1528, 0, 0.6987], ["Ni", "2d", 0, 0.5, 0.5], ["Ni", "4i", 0.0421, 0, 0.3338], ["Ni", "4i", 0.2191, 0, 0.3914], ["Ni", "4i", 0.3213, 0, 0.0326], ["Ni", "4i", 0.3762, 0, 0.7968], ["P", "4i", 0.1996, 0, 0.1342], ["P", "4i", 0.3615, 0, 0.5434], ["P", "4i", 0.4625, 0, 0.2117]]}}, "values": {"formation_energy_eV_per_atom": -0.951, "energy_above_hull_meV_per_atom": 0, "cohesive_energy_eV_per_atom": 5.08, "band_gap_eV": 0.0, "states_at_fermi_level_per_eV_per_atom": 0.49, "unenhanced_sommerfeld_coefficient_mJ_per_K2_per_mol_of_atoms": 1.16, "density_g_per_cm3": 6.27, "volume_Å3_per_atom": 12.48, "magnetic_order": "none", "dimensions_of_bonding": 3, "is_polar": false, "nearest_neighbours_Å": {"Ni–P": 2.13, "Sc–P": 2.74}, "neighbours": {"Sc1": "6 P (4 at 2.78 and 2 at 2.83 Å), 6 Ni (4 at 2.82 and 2 at 2.86 Å) and 2 Sc at 3.59 Å [ScP₆ octahedron, angles 81 to 99°; 4 more Ni at 3.25 Å]", "Sc2": "6 P (2 at 2.74, 2 at 2.77 and 2 at 2.87 Å), 11 Ni at 2.79 to 3.27 Å and 2 Sc at 3.59 Å [ScP₆ trigonal prism]", "Ni1": "4 P (2 at 2.17 and 2 at 2.46 Å, the nearest two 180° apart), 4 Ni at 2.52 Å and 4 Sc at 3.02 Å", "Ni2 and Ni5": "4 P at 2.20 to 2.39 Å, 5 Ni at 2.46 to 2.61 Å and 3 Sc at 2.79 to 3.19 Å", "Ni3": "4 P (1 at 2.13, 1 at 2.23 and 2 at 2.31 Å), 5 Ni (1 at 2.49, 2 at 2.57 and 2 at 2.60 Å) and 3 Sc (2 at 2.87 and 1 at 3.16 Å) [NiP₄ tetrahedron, angles 102 to 118°]", "Ni4": "4 P (2 at 2.22 and 2 at 2.30 Å), 3 Ni (1 at 2.46 and 2 at 2.70 Å) and 2 Sc at 2.93 Å [NiP₄ tetrahedron, angles 103 to 113°]", "P1": "6 Ni at 2.22 to 2.30 Å and 3 Sc (1 at 2.83 and 2 at 2.87 Å)", "P2": "7 Ni at 2.13 to 2.35 Å and 2 Sc at 2.77 Å", "P3": "5 Ni at 2.22 to 2.46 Å and 4 Sc (2 at 2.74 and 2 at 2.78 Å)"}, "lowest_mixture_of_other_formulas": [{"formula": "Sc2Ni12P7", "space_group": "P-6", "share_of_atoms": 0.7, "formation_energy_eV_per_atom": -0.796, "structure_is_from": "the Materials Project"}, {"formula": "ScNiP", "space_group": "Pnma", "share_of_atoms": 0.3, "formation_energy_eV_per_atom": -1.281, "structure_is_from": "the Materials Project"}], "energy_above_that_mixture_meV_per_atom": -10}, "notes_on_the_results": {"notes": ["Through its 6 P, Sc1 shares edges with 4 Sc and 10 Ni, and corners with 8 Sc (Sc–P–Sc 139 to 152°) and 12 Ni. Through its 6 P, Sc2 shares faces with 2 Sc, edges with 1 Sc and 11 Ni, and corners with 4 Sc (Sc–P–Sc 139 to 152°) and 14 Ni. Through its 4 P, each Ni shares edges with 3 to 5 Sc and 3 to 7 Ni, and corners with 3 to 6 Sc and 6 to 13 Ni (Ni–P–Ni 102 to 143°).", "The relaxed crystal is itself among the listed phases, one from Alexandria.", "No lower state came from starting with parallel or opposed spins."]}, "run_times": {"relaxation_and_ground_state": ["The learned potential PET-OMat, first guess at the structure, which DFT may not use (18 atoms): 10 s on 4 vCPUs (AMD EPYC).", "r²SCAN single point (18 atoms, 60 k-points, spin-polarised): 31 s on 4 vCPUs (AMD EPYC).", "r²SCAN single point, 12 runs: from 7 s (18 atoms, 160 k-points, light settings) to 62 s (36 atoms, 72 k-points, spin-polarised, light settings) on 16 vCPUs (AMD EPYC), summing to 4.8 min.", "r²SCAN relaxation (18 atoms, 192 k-points, 5 steps): 21 s on 16 vCPUs (AMD EPYC).", "r²SCAN single point with band energies (18 atoms, 240 k-points, bands at 282 k-points): 35 s on 16 vCPUs (AMD EPYC).", "Together these used 94 vCPU-minutes."]}}